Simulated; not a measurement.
{"formula": "FeIr4Zn2Sn", "space_group": "P4/mmm", "property": "relaxed structure and formation energy", "method": {"name": "r²SCAN", "program": "our DFT code", "known_error": "On magnetic metals in our tests, it missed measured formation enthalpies by 0.08 eV per atom and volumes by 2% on average. Its competing phases and elements may have used any of our builds. Put on one zero, their energies agreed within 0.13 meV per atom in nine of ten, but about one magnetic run in fifty ended in another state."}, "notes": ["A learned potential took the relaxation's first steps, and DFT finished it. No distortion of lower symmetry was looked for, except any that an order of spins or orbitals brings, so the crystal may be unstable against one.", "The values with spin–orbit coupling rest on a further run, with no atom moved and the spins started along c. All the others leave it out. In our tests on six compounds, our DFT code and VASP differed by 0.01 eV per atom on average in the coupling's effect on the formation energy.", "The hull is built from a list of measured and predicted phases of these elements, in the same method. Most of those were relaxed by a learned potential and then loosely by DFT, which in a few left the potential's cell as it was.", "In our tests the cohesive energies of 22 transition metals missed by 0.4 eV per atom on average, and a compound carries its elements' errors in proportion.", "The states at the Fermi level are averaged over about 0.1 eV.", "A label such as Zn1 counts that element's sites, in the structure's order.", "Our list of phases has no other structure of this formula, so none was compared.", "r²SCAN puts the magnetic metals Cr, Fe and Co too low in energy beside many of their compounds, so one that has been made can seem unstable, most of all where that element is among its competing phases. In our tests, the formation energies of CoSb, Co₂P, Zr₂Co, HfCo₂, FeGe, FeSi and Cr₃Si lay about 0.1 to 0.2 eV per atom above measured ones, but those of Pt's alloys with Cr or Fe (CrPt₃, FePt, FePt₃ and Fe₃Pt) lay about as far below. r²SCAN puts grey tin, the reference for Sn, about 0.1 eV per atom too far below white tin, the metal (against the real difference in Mehl et al., arXiv:2010.07168). So a metal's formation energy can be about 0.1 eV too high for each Sn atom, as our fit to measured intermetallics also finds, with a wide scatter. That changes its energy above the hull only where elemental Sn is a competing phase.", "r²SCAN can give a metal moments that are too large, or that the real one lacks, and can choose the wrong order."], "structure": {"cell": {"a": 4.328, "c": 6.124}, "sites": [["Fe", "1a", 0, 0, 0], ["Ir", "4i", 0, 0.5, 0.2411], ["Zn", "1b", 0, 0, 0.5], ["Zn", "1c", 0.5, 0.5, 0], ["Sn", "1d", 0.5, 0.5, 0.5]], "relaxed_in": "r²SCAN", "before_relaxation": {"source": "a calculated one from the Open Quantum Materials Database", "space_group": "P4/mmm", "cell": {"a": 4.363, "c": 6.175}, "sites": [["Fe", "1a", 0, 0, 0], ["Ir", "4i", 0, 0.5, 0.2416], ["Zn", "1b", 0, 0, 0.5], ["Zn", "1c", 0.5, 0.5, 0], ["Sn", "1d", 0.5, 0.5, 0.5]]}}, "values": {"formation_energy_eV_per_atom": -0.215, "energy_above_hull_meV_per_atom": 30, "cohesive_energy_eV_per_atom": 5.14, "band_gap_eV": 0.0, "states_at_fermi_level_per_eV_per_atom": 0.19, "unenhanced_sommerfeld_coefficient_mJ_per_K2_per_mol_of_atoms": 0.44, "density_g_per_cm3": 15.55, "volume_Å3_per_atom": 14.34, "magnetic_order": "ferromagnetic", "kind_of_order_is_decided_in_this_method": true, "net_moment_μB_per_formula_unit": 4.42, "formation_energy_with_spin_orbit_eV_per_atom": -0.19, "band_gap_with_spin_orbit_eV": 0.0, "states_at_fermi_level_with_spin_orbit_per_eV_per_atom": 0.21, "dimensions_of_bonding": 3, "is_polar": false, "nearest_neighbours_Å": {"Fe–Ir": 2.62, "Ir–Zn": 2.62, "Ir–Sn": 2.68}, "neighbours": {"Fe": "8 Ir at 2.62 Å and 6 Zn at 3.06 Å", "Ir": "2 Fe at 2.62 Å, 4 Zn (2 at 2.62 and 2 at 2.68 Å), 2 Sn at 2.68 Å and 5 Ir (1 at 2.95 and 4 at 3.06 Å)", "Zn1": "8 Ir at 2.68 Å, 4 Sn at 3.06 Å and 2 Fe at 3.06 Å", "Zn2": "8 Ir at 2.62 Å, 4 Fe at 3.06 Å and 2 Sn at 3.06 Å", "Sn": "8 Ir at 2.68 Å and 6 Zn at 3.06 Å"}, "lowest_mixture_of_other_formulas": [{"formula": "FeIr2Zn", "space_group": "Fm-3m", "share_of_atoms": 0.5, "formation_energy_eV_per_atom": -0.242, "structure_is_by_analogy": true}, {"formula": "IrSn", "space_group": "P6_3/mmc", "share_of_atoms": 0.25, "formation_energy_eV_per_atom": -0.253, "structure_is_from": "the Materials Project"}, {"formula": "IrZn", "space_group": "C2/m", "share_of_atoms": 0.25, "formation_energy_eV_per_atom": -0.24, "structure_is_from": "OQMD"}], "energy_above_that_mixture_meV_per_atom": 30}, "notes_on_the_results": {"notes": ["The formation energy is relative to ferromagnetic bcc Fe, fcc Ir, hcp Zn and grey Sn."]}, "run_times": {"relaxation_and_ground_state": ["The learned potential PET-OMat, first guess at the structure, which DFT may not use (8 atoms): 11 s on 4 vCPUs (AMD EPYC).", "Our DFT code, r²SCAN single point, 10 runs: from 9 s (8 atoms, 72 k-points, spin-polarised) to 37 s (8 atoms, 784 k-points, spin-polarised) on 4 vCPUs (AMD EPYC), summing to 3.8 min.", "Our DFT code, r²SCAN single point, 3 runs (spin-polarised): from 14 s (16 atoms, 384 k-points) to 39 s (32 atoms, 196 k-points) on 16 vCPUs (AMD EPYC), summing to 69 s.", "Our DFT code, r²SCAN relaxation, 6 runs (spin-polarised): from 8 s (8 atoms, 360 k-points, 5 steps) to 68 s (32 atoms, 196 k-points, 4 steps) on 16 vCPUs (AMD EPYC), summing to 2.7 min.", "Our DFT code, r²SCAN single point with band energies (8 atoms, 784 k-points, bands at 186 k-points, spin-polarised): 18 s on 16 vCPUs (AMD EPYC).", "Our DFT code, r²SCAN single point with density of states (8 atoms, 245 k-points, 1,960-point k-mesh for the density of states, spin-polarised): 12 s on 16 vCPUs (AMD EPYC).", "Our DFT code, r²SCAN+SOC single point with density of states (8 atoms, 245 k-points, 1,960-point k-mesh for the density of states): 36 s on 16 vCPUs (AMD EPYC).", "Together these used 95 vCPU-minutes."]}}